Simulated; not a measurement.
{"formula": "CaCuIn5", "space_group": "P4/mmm", "property": "optical response and colour of a metal", "method": {"name": "r²SCAN", "program": "dft", "known_error": "In our tests on 21 metals, its reflectance near 633 nm missed the measured one by 4 percentage points in the median, but by 19 to 28 in copper, TiN and AuAl₂, and in an earlier test by 38 in VN."}, "notes": ["The spectrum is that of independent particles, without local fields or spin–orbit coupling. The free electrons' damping isn't calculated, but taken as 0.1 eV. The transitions between bands are smeared by 0.1 eV, and their lifetimes, which would smooth peaks and dips, are left out.", "A reflectance is a flat surface's at normal incidence, and the colour is that of its mirror reflection in daylight. They and ε are means over polarisations. The film is free-standing and has that mean ε, and the sunlight is AM1.5G. The sphere is far smaller than the wavelength, and a value for a range is a mean over photon energy.", "The lowest plasmon is taken as the first energy at which ε₁ rises through zero with an ε₂ under 2, or under 5 if that zero is sharp. The strongest peak of energy loss can lie far higher. Over 8 eV ε₁ often grazes zero, so the plasmon can be many eV wide, and another zero could have counted. Its energy hasn't been tested against measurement."], "structure": {"cell": {"a": 4.685, "c": 7.524}, "sites": [["Ca", "1a", 0, 0, 0], ["Cu", "1b", 0, 0, 0.5], ["In", "1c", 0.5, 0.5, 0], ["In", "4i", 0, 0.5, 0.3008]], "relaxed_in": "r²SCAN", "starting_structure": "a calculated one from the Alexandria database"}, "values": {"unscreened_plasma_energy_of_free_electrons_eV": 6.62, "least_unscreened_plasma_energy_over_polarisations_eV": 6.05, "polarisation_of_plasmon_and_onset": "across c", "lowest_plasmon_eV": 11.56, "interband_onset_eV": null, "reflectance_percent": {"450 nm": 72, "550 nm": 78, "633 nm": 78, "650 nm": 78}, "permittivity_at_633_nm": {"ε1": -24, "ε2": 22}, "interband_ε2": {"0.5 eV": 76, "0.75 eV": 54, "1 eV": 41, "1.25 eV": 35, "1.5 eV": 35, "2 eV": 21, "3 eV": 9.5, "5 eV": 3.9}, "plasmonic_quality_−ε1/ε2_at_633_nm": 1.1, "colour_CIELAB": {"L*": 90, "a*": -1, "b*": 4, "C*": 4}, "sunlight_absorbed_by_an_opaque_piece_percent": 23, "daylight_through_a_10_nm_film_percent": 19, "width_of_hyperbolic_range_eV": 0.0, "absorption_of_a_small_sphere_in_water_um2_per_um3": {"400 to 700 nm": 12, "700 to 1350 nm": 2.8}, "mean_interband_ε2_from_800_to_2500_nm": 45}, "ground_state": {"method": "r²SCAN", "program": "dft", "energy_above_hull_meV_per_atom": 34, "magnetic_order": "none"}, "notes_on_the_results": {"notes": ["The free electrons' plasma energy is 6.62 eV (6.9 across c and 6.1 along c). The plasmon is given for light polarised across c, where the crystal conducts best. With the transitions between bands, the lowest plasmon lies at 11.56 eV, where that polarisation's ε₁ rises through zero and ε₂, with the free electrons' part, is 0.25.", "For light polarised across c, the ε₂ of the transitions between bands is already over 1 at 0.3 eV, the lowest energy that is looked at, so no onset is given. A clear window, in which it stays under 1 just above the plasmon, is looked for only where the plasmon lies under 5 eV.", "The absorption of a small sphere of it in water has no strong, clear peak between 0.5 and 5 eV, but rises to 117 μm² per μm³ by 5 eV. The sphere's plasmon needs ε₁ near −3.5 and a small ε₂."]}, "run_times": {"this_property": ["r²SCAN single point with independent-particle optics (7 atoms, 384 k-points, 192-point k-mesh for the optics, 101 bands, k·p interpolation between the k-points): 71 s on 4 vCPUs (AMD EPYC)."]}}